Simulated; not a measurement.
{"step": "Al(iPr-amd)(CH3)2* → Al(CH3)2* + iPr-amd*", "abbreviations": {"iPr-amd": "N,N'-diisopropylacetamidinate, C8H17N2"}, "face": "CoAl(110)", "about": "Part of a network of reactions for the thermal atomic layer deposition of CoAl on itself. The slab was cut from the crystal at rev-vdW-DF2's lattice (a = 2.839 Å), and is 6.2 Å thick, with its lowest 50% of atoms held and Al and Co outermost. It's the face that NiAl and RhAl have lowest in rev-vdW-DF2, and its surface energy is 5% above that of CoAl's own lowest, (210), at the middle of the film's range of chemical potentials. In rev-vdW-DF2's tests of this slab with Cl, CO and an adatom, a finer k-mesh than the energies' moved an energy of adsorption by up to 0.02 eV (0.8%), a wider cell (where the site was the same) by 0.006 eV (0.3%), and more held layers by 0.04 eV (1.9%), where the percentages are of those energies' mean size. The clean slab has no moment in rev-vdW-DF2, but r²SCAN+rVV10 has a magnetic state that is 41 meV an atom lower, which isn't used.", "method": "Plane-wave PAW DFT in our DFT code. rev-vdW-DF2 made the structures and vibrations, from starts that learned potentials proposed, and r²SCAN+rVV10, optB88-vdW and RPBE are single points on those structures. optB88-vdW is close kin to rev-vdW-DF2, so their agreement shows little, and RPBE has no dispersion, so it binds large fragments too weakly. A star marks what is adsorbed. Each fragment is alone in its cell on a clean face, where a film that grows is crowded and rough. Energies are electronic, with no zero-point energy unless they say so. The slab is Al56Co56, with its lowest 56 atoms held, in a cell of 1.60 nm² by 25 Å, with a dipole correction. Its k-mesh is 2×2 shifted for structures and 2×2 shifted for energies, which are extrapolated from a Gaussian smearing of 0.2 eV. Each energy had a search for lower electronic states. rev-vdW-DF2's also tested for a magnet, and the other methods have spin only where it found one. Wavenumbers are with the slab held still, so by the reduced mass the stretch of a bond to one of its atoms is too low, by up to about half where that atom is much the lighter. Reactants and products are each at their lowest found, and apart, from runs that aren't among those timed here. Free molecules and solids were relaxed in rev-vdW-DF2 too, in cells and meshes of their own, and each method has one cutoff for them and the slab. Atoms count as bonded within 1.22 times the sum of their covalent radii plus 0.1 Å, and hollows of different stacking aren't told apart.", "search": "The learned potential PET-MAD began 32 scans, and refined the lowest, which it also tried at 24 other places. Another learned potential climbed from 32 copies of the lowest tops. DFT tried 2 of the lowest paths, and a lower one may exist. Moves between sites and conformers are taken to be faster than the step. One calculator jumped between all these structures, which is the likely cause of any warning on its trajectory's energy.", "known_errors": ["Against 15 barriers of small molecules on Ru, Rh, Ir and NiAl, derived from measurements (three are those of functionals that match molecular beams, one of them RPBE), the mean absolute error was 0.41 eV (46% of the mean size) in rev-vdW-DF2, 0.50 (55%) in r²SCAN+rVV10, 0.35 (39%) in optB88-vdW and 0.16 (18%) in RPBE. On average rev-vdW-DF2 put the 7 from the gas 0.56 eV (77%) too low, the 5 splittings on the surface 0.29 eV (31%) too low and the 3 recombinations 0.28 eV (22%) too high. In rev-vdW-DF2, 29 differences between them of over 0.2 eV (0.87 on average) were 58% off, and 86% had the right sign. So rev-vdW-DF2 missed our pass mark (0.2 eV and 25%, with differences under 50% off and 85% right in sign). RPBE met it. Trends between faces are barely tested. No measured case had a halogen, a precursor or a large ligand, or was on Mo or a silicide.", "In all 26 whole reactions that were checked against tabulated enthalpies (of metal halides, carbonyls and RuO₄), all four methods put the way from the gaseous precursor to the film too far uphill, by a mean 1.6 to 1.9 eV a molecule (47% to 57% of the mean size). Their spread doesn't show this error, and how it's shared among the steps is unknown.", "A random 162 steps were searched again on PET-MAD alone, about three times as hard and from another seed. In rev-vdW-DF2 its top was over 0.1 eV lower (about 14% of a typical barrier) in 24, and that much higher in 11. Only 10 of the lower ones were converged saddles that lead to the products, and those were at most 0.5 eV lower.", "As a test of the program alone, VASP made r²SCAN+rVV10 single points on the same structures for 1099 steps of smaller fragments without spin. Its barriers differed from our DFT code's by a mean 0.004 eV (0.6% of their mean size), and by at most 0.03."], "outcome": "The top is a saddle that was converged on DFT's forces, with a negative curvature along its mode. DFT relaxations from its two sides gave the structures before and after it. Those could stop at 0.05 eV/Å, so either may be a shelf and no true minimum.", "top_above_the_reactants_eV": {"rev-vdW-DF2": 0.1, "r²SCAN+rVV10": 0.1, "optB88-vdW": 0.1, "RPBE": 0.01, "range": "0.09 eV, of values near zero (0.00 eV without RPBE)"}, "top_above_the_free_molecule_eV": {"rev-vdW-DF2": -1.26, "r²SCAN+rVV10": -1.5, "optB88-vdW": -1.31, "RPBE": 1.25, "range": "2.75 eV, 207% of their mean size (0.24 eV without RPBE)", "signs": "differ, but only by RPBE's"}, "reaction_energy_eV": {"rev-vdW-DF2": -0.26, "r²SCAN+rVV10": -0.28, "optB88-vdW": -0.15, "RPBE": -0.31, "range": "0.16 eV, 64% of their mean size (0.13 eV without RPBE)", "signs": "agree"}, "rates": {"about": "By transition-state theory, at kT/h over the highest in free energy of the top and the two sides, with no tunnelling, diffusion or count of equivalent paths. Where two fragments meet, a constant is per site, and is to be multiplied by both coverages. The adsorbate's atoms vibrate harmonically on a rigid slab, with imaginary modes and those under 50 cm⁻¹ raised to that, which understates the entropy of what is loosely bound.", "°C": [200, 300, 400], "forward": {"rev-vdW-DF2_zero_point_change_to_the_top_eV": -0.02, "rev-vdW-DF2_prefactor_over_the_top_at_300_°C_per_s": "1.6e+13", "log10_rate_constant_per_s": {"rev-vdW-DF2": [12.4, 12.5, 12.7], "r²SCAN+rVV10": [12.3, 12.5, 12.7], "optB88-vdW": [12.3, 12.5, 12.7], "RPBE": [13.0, 13.1, 13.1], "range": [0.7, 0.6, 0.4], "range_without_RPBE": [0.1, 0.0, 0.0]}}, "backward": {"rev-vdW-DF2_zero_point_change_to_the_top_eV": 0.01, "rev-vdW-DF2_prefactor_over_the_top_at_300_°C_per_s": "1.1e+12", "log10_rate_constant_per_s": {"rev-vdW-DF2": [8.0, 8.7, 9.2], "r²SCAN+rVV10": [7.9, 8.6, 9.1], "optB88-vdW": [9.3, 9.8, 10.1], "RPBE": [8.1, 8.8, 9.3], "range": [1.4, 1.2, 1.0], "range_without_RPBE": [1.4, 1.2, 1.0]}}, "from_the_gas": {"about": "Of an ideal gas that is trapped at every collision, and then either leaves or takes this step, on 15 sites a nm².", "collisions_per_site_and_s_at_10_Pa": [5700.0, 5200.0, 4800.0], "log10_chance_per_collision": {"rev-vdW-DF2": [0.0, 0.0, 0.0], "r²SCAN+rVV10": [0.0, 0.0, 0.0], "optB88-vdW": [0.0, 0.0, 0.0], "RPBE": [-21.8, -19.4, -17.6], "range": [21.8, 19.4, 17.6], "range_without_RPBE": [0.0, 0.0, 0.0]}}}, "in_rev-vdW-DF2": {"apart": {"Al(iPr-amd)(CH3)2*": "Al to 2 Al and 1 Co; N to 1 Co; N to 1 Al", "Al(CH3)2*": "Al to 2 Al and 2 Co", "iPr-amd*": "C to 1 Co; N to 1 Al and 1 Co (×2)"}, "along_the_path": {"before": {"eV_against_the_top_on_the_structures_mesh": -0.1, "parting_Al1–N26_Å": 2.18, "bonded": "Al to 2 Al and 1 Co; N to 1 Co; N to 1 Al"}, "top": {"eV_against_the_top_on_the_structures_mesh": 0.0, "parting_Al1–N26_Å": 2.94, "bonded": "Al to 2 Al and 1 Co; N to 1 Co; N to 1 Al"}, "after": {"eV_against_the_top_on_the_structures_mesh": -0.18, "parting_Al1–N26_Å": 4.3, "bonded": "Al to 2 Al and 2 Co; N to 1 Al and 1 Co; N to 1 Al"}}, "at_the_top": {"bonds_to_the_slab_Å": {"Al1–Co(s)": [2.37], "Al1–Al(s)": [3.08, 3.08], "N15–Co(s)": [2.03], "N26–Al(s)": [1.97]}, "own_bonds_Å": {"Al1–C2": 2.0, "Al1–C6": 1.99, "C10–C14": 1.51, "C14–N15": 1.34, "N15–C16": 1.5, "C16–C18": 1.53, "C16–C22": 1.53, "C14–N26": 1.35, "N26–C27": 1.49, "C27–C29": 1.53, "C27–C33": 1.53}, "bader_charge_e": -0.24, "bader_charges_e": {"Al1": 2.03, "C2": -0.71, "C6": -0.69, "C10": 0.02, "C14": 0.98, "N15": -1.11, "C16": 0.3, "C18": 0.01, "C22": 0.01, "N26": -1.35, "C27": 0.32, "C29": 0.01, "C33": 0.01}, "work_function_eV": {"clean": 5.01, "with_it": 4.16}, "d_band_centre_of_the_bonded_atoms_when_clean_eV": -0.72, "largest_move_of_a_slab_atom_Å": 0.22, "wavenumbers_cm-1": "46i 48 59 70 78 80 113 122 132 140 147 155 161 171 176 181 190 201 217 227 236 247 259 275 296 323 344 396 403 430 442 458 533 544 577 586 591 619 635 696 705 759 792 861 887 896 901 925 928 987 1005 1020 1092 1098 1104 1111 1137 1151 1154 1165 1205 1252 1265 1306 1336 1347 1353 1365 1369 1381 1386 1390 1393 1396 1400 1404 1420 1421 1427 1435 1440 1446 1449 1466 1474 2485 2668 2787 2887 2907 2924 2938 2951 2953 2961 2972 2981 2987 2988 2998 3004 3006 3008 3009 3030 3055 3066 3115", "structure_Å": "Al1 0.00 0.00 2.12; C2 0.80 1.57 3.07; H3 0.35 2.55 2.87; H4 1.85 1.65 2.74; H5 0.81 1.41 4.17; C6 -0.10 -1.57 3.34; H7 -0.81 -2.36 3.03; H8 0.90 -2.04 3.36; H9 -0.33 -1.28 4.38; C10 -3.41 -0.91 4.22; H11 -3.34 -1.93 4.58; H12 -2.59 -0.35 4.66; H13 -4.36 -0.48 4.59; C14 -3.30 -0.83 2.72; N15 -3.50 -1.89 1.93; C16 -4.18 -3.10 2.51; H17 -4.56 -3.64 1.59; C18 -5.46 -2.84 3.32; H19 -6.02 -1.99 2.92; H20 -6.10 -3.73 3.23; H21 -5.28 -2.67 4.39; C22 -3.24 -4.10 3.18; H23 -3.77 -5.05 3.33; H24 -2.87 -3.75 4.15; H25 -2.36 -4.30 2.55; N26 -2.92 0.34 2.16; C27 -3.21 1.66 2.81; H28 -2.86 2.38 2.03; C29 -2.47 2.03 4.09; H30 -2.39 3.13 4.14; H31 -1.45 1.63 4.12; H32 -3.00 1.71 5.00; C33 -4.71 1.88 2.96; H34 -5.25 1.62 2.02; H35 -4.93 2.94 3.18; H36 -5.15 1.27 3.76; Al(s) 1.84 -1.23 -0.03; Al(s) -0.51 2.12 -0.05; Co(s) -0.40 -0.31 -0.19; Co(s) -2.90 -2.08 0.00; Al(s) -2.74 0.42 0.20"}}, "notes": ["Whatever has over nine atoms other than H is in a wider cell than the rest. Each energy is taken against its own cell's clean slab.", "In RPBE the reactant lies above the free molecule at this structure, so that method's rates here mean little.", "No barrier was sought between the gas and its adsorbed state."], "run_times": ["a search for a fragment's poses with the learned potential PET-MAD (148 atoms): 2,659 s on 16 vCPUs (Intel Xeon).", "a search for a step's saddles with the learned potential PET-MAD (148 atoms): 2,964 s on 16 vCPUs (Intel Xeon).", "rev-vdW-DF2 search for a saddle and its ends in our DFT code, with the learned potential PET-MAD choosing the steps (148 atoms): 1,702 s on 16 vCPUs (AMD EPYC).", "rev-vdW-DF2 relaxation of a slab in our DFT code (112 atoms): 90 s on 16 vCPUs (AMD EPYC).", "rev-vdW-DF2 single point on a slab in our DFT code, with a search for lower electronic states, 3 runs (112 to 148 atoms): 39 to 2,435 s each on 16 vCPUs (AMD EPYC).", "r²SCAN+rVV10 single point on a slab in our DFT code, with a search for lower electronic states, 2 runs (112 to 148 atoms): 212 to 229 s each on 16 vCPUs (AMD EPYC, Intel Xeon).", "optB88-vdW single point on a slab in our DFT code, with a search for lower electronic states, 2 runs (112 to 148 atoms): 57 to 59 s each on 16 vCPUs (AMD EPYC).", "RPBE single point on a slab in our DFT code, with a search for lower electronic states, 2 runs (112 to 148 atoms): 37 to 68 s each on 16 vCPUs (AMD EPYC, Intel Xeon).", "searches for saddles and their ends with a learned potential, and not DFT (148 atoms): 27 s on one shared H100.", "rev-vdW-DF2 force constants of an adsorbate by finite differences in our DFT code, 6 runs (148 atoms): 775 to 2,979 s each on 16 vCPUs (AMD EPYC, Intel Xeon)."]}